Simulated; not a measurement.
{"formula": "GaCr2O6", "space_group": "P4_2/mnm", "property": "magnetic ground state among collinear orders", "method": {"name": "r²SCAN+U (U = 1 eV on Cr)", "program": "dft", "known_error": "On oxides and halides with a U in our tests, it told rightly whether a magnet has a net moment or is an antiferromagnet in 158 of 184, missed measured ordered moments by 0.3 μB on average, and gave an order to 10 of 11 that really have none. Its competing phases and elements may have used any of our builds. Put on one zero, their energies agreed within 0.13 meV per atom in nine of ten, but about one magnetic run in fifty ended in another state."}, "notes": ["The moments are spins alone, and a site's is that within a sphere whose radius is about 0.4 of its atom's shortest bond.", "A label such as O1 counts that element's sites, in the structure's order.", "The polarisation is averaged over about 0.1 eV."], "caution": "Some of these results are doubtful; see the notes after them.", "structure": {"cell": {"a": 4.438, "c": 8.771}, "sites": [["Ga", "2a", 0, 0, 0], ["Cr", "4e", 0, 0, 0.3337], ["O", "4f", 0.3102, 0.3102, 0], ["O", "8j", 0.2985, 0.2985, 0.329]], "relaxed_in": "r²SCAN+U (U = 1 eV on Cr)", "starting_structure": "a calculated one from the Alexandria database"}, "values": {"magnetic_order": "ferromagnetic", "kind_of_order_is_decided_in_this_method": true, "net_moment_μB_per_formula_unit": 3.0, "magnetisation_T": 0.4, "site_moments_μB": {"Cr": 1.66, "O1": -0.17, "O2": -0.17}, "spin_polarisation_at_fermi_level_percent": 100, "whole_band_gap_of_the_insulating_spin_eV": 2.59, "list_of_orders": [{"order": "parallel spins", "energy_meV_per_magnetic_atom": 0}, {"order": "spins opposed in none of the Cr–Cr pairs at 2.92 Å, 1/4 at 3.46 Å and half at 4.44 Å", "energy_meV_per_magnetic_atom": 44}, {"order": "spins opposed in none of the Cr–Cr pairs at 2.92 Å, half at 3.46 Å and none at 4.44 Å", "energy_meV_per_magnetic_atom": 52}, {"order": "spins opposed in none of the Cr–Cr pairs at 2.92 Å, half at 3.46 Å and half at 4.44 Å", "energy_meV_per_magnetic_atom": 63}, {"order": "spins opposed in all of the Cr–Cr pairs at 2.92 Å, none at 3.46 Å and none at 4.44 Å", "energy_meV_per_magnetic_atom": 110}]}, "ground_state": {"method": "r²SCAN+U", "program": "dft", "energy_above_hull_meV_per_atom": 89}, "notes_on_the_results": {"notes": ["By their coarse meshes of k-points, the list's energies can be several meV off.", "This is the lowest state found from 20 collinear starts. The list's distances and energies, per Cr, are from rougher runs with fewer k-points, on the structure relaxed from parallel spins. With the two compared states relaxed and with the full k-points, the best other state (spins opposed in none of the pairs at 2.92 Å, half at 3.46 Å and none at 4.44 Å) lies 16.7 meV per Cr higher. The best other state turns over less often than the simplest orders do, as with two layers up and two down, or unevenly, as with one spin in four. Against parallel spins, the lowest of the simplest lies at +57 meV per Cr with the full k-points. The list leaves out further states, from +75 up.", "The best other state, which lay at +52 meV per Cr in the rougher runs, has relaxed into a structure that differs from the ground state's by a strain of up to 1.2% and shifts of up to 0.12 Å. A start with parallel spins that is relaxed from there reaches no clearly lower form.", "The electrons with a U may settle in several states, and this is the lowest that a search found in this cell.", "It is a half-metal, with its gap in the minority spin.", "The crystal comes out as a metal with its U, which suits insulators: a U favours moments, and an order of charges or orbitals that would open a gap can be missed."]}}